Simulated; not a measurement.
{"formula": "Ga7AlAs8", "space_group": "F-43m", "property": "a dopant's or impurity's charge states, levels and formation energy", "of": {"defect": "Li on Al's site"}, "series": ["Guests on Al's site in Ga7AlAs8 (F-43m)", "Li on Al's site in different crystals"], "results": {"r²SCAN": {"method": {"name": "r²SCAN supercell at one k-point, searched from several starting structures in PBEsol, corrected for its size, and set against HSE06's band edges, with the energies of the states that are stable or nearly so from a larger supercell of 128 atoms at four k-points", "program": "VASP 6.6.1 for the supercells and the alignment of the band edges, and our DFT code for the host's permittivities, gap in HSE06 and competing phases, with our own scripts for the search, the relaxations and the size correction", "known_error": "As it's run here, against 16 measured levels of s and p elements on a site (12 in Si or Ge), this method was 0.09 eV off on average, or 7% of the gap (34% at worst), where guessing mid-gap is 31% off. That passed our mark. It gave no value for 2 more. The tests of the method as it's run here weren't blind: the calculation, and our rules for which values count, were refined after results on those cases had been seen, though nothing was fitted to them. Formation energies were checked only for 8 interstitial 3d metals in Si, and were 0.43 eV (16%) from measured ones on average, and mostly too low.", "formation_energies": "They are VASP's, all lowered by 0.01 eV, which is our DFT code's difference from it on single points at a charge of −2, each with its own elements. That is because VASP's PAW files here are lighter."}, "values": {"host_band_gap_in_HSE06_eV": 1.48, "stable_charges": [0, -1, -2], "further_charges_may_be_stable": true, "transition_levels": [{"charges": "0/-1", "rests_on": "a hydrogen-like model with r²SCAN's band mass", "above_valence_band_eV": 0.04, "below_conduction_band_eV": 1.45, "kind": "shallow acceptor"}, {"charges": "-1/-2", "rests_on": "a hydrogen-like model with r²SCAN's band mass", "above_valence_band_eV": 0.14, "below_conduction_band_eV": 1.34, "kind": "shallow acceptor"}], "formation_energy_with_fermi_level_at_valence_band_top_eV": {"0": 2.4, "-1": 2.44, "-2": 2.58}, "formation_energy_with_fermi_level_in_mid_gap_eV": 1.09, "growth_for_these_energies": {"favours_the_defect": "most", "chemical_potentials_from_elements_at_0_K_eV": {"Li": -1.24, "Al": -1.24}, "in_equilibrium_with": ["solid LiAs₇ (structure by analogy)", "solid AlAs from the Materials Project", "solid Li₃AlAs₂ (structure from our own calculations)"]}}, "bader_charges": {"method": "Bader's partition of r²SCAN's density in our DFT code, on VASP's structures and spins, in units of e. They are usually much smaller than formal charges.", "by_the_cell's_charge": {"−2": {"guest": 0.84, "atom_that_it_replaces": 2.1, "nearest_neighbours": [{"element": "As", "count": 4, "mean_charge": -0.88, "in_the_perfect_crystal": -1.11}]}}}, "second_code": {"method": "Our DFT code repeated the stable states in r²SCAN as single points on VASP's structures and spins, with its own PAW files and its own energies of the elements. It then searched each for a lower electronic state, with the spin free and the atoms held. The structures, the band edges, any change in a larger supercell and any hydrogen-like estimate are taken from the first calculation, so those aren't checked.", "formation_energy_from_the_elements_in_mid_gap": {"VASP_eV": 1.11, "dft_eV": 1.1, "difference_as_percent": -1.3}, "search_by_charge": {"−2": "It found no state more than 0.05 eV lower."}}}, "HSE06": {"method": {"name": "HSE06 supercell at one k-point, with the atoms relaxed from where r²SCAN left them after a search in PBEsol, and corrected for its size, with r²SCAN's changes of energy in a larger supercell of 128 atoms at four k-points", "program": "Our DFT code, after the semilocal runs in VASP 6.6.1, with our own scripts for the search, the relaxations and the size correction", "known_error": "As it's run here, against 18 measured levels of s and p elements on a site (13 in Si or Ge), this method was 0.08 eV off on average, or 9% of the gap (36% at worst), and mostly too high, where guessing mid-gap is 32% off. That passed our mark. The tests of the method as it's run here weren't blind: the calculation, and our rules for which values count, were refined after results on those cases had been seen, though nothing was fitted to them."}, "values": {"host_band_gap_eV": 1.48, "stable_charges": [0, -1, -2], "further_charges_may_be_stable": true, "transition_levels": [{"charges": "0/-1", "above_valence_band_eV": null, "below_conduction_band_eV": null}, {"charges": "-1/-2", "above_valence_band_eV": 0.35, "below_conduction_band_eV": 1.13, "doubt": "Its hole may be widely spread, which in so small a cell makes it too deep"}]}}, "DD-RSH-CAM": {"method": {"name": "DD-RSH-CAM supercell at one k-point, with the atoms relaxed from where r²SCAN left them after a search in PBEsol, and corrected for its size, with r²SCAN's changes of energy in a larger supercell of 128 atoms at four k-points", "program": "Our DFT code, after the semilocal runs in VASP 6.6.1, with our own scripts for the search, the relaxations and the size correction", "known_error": "As it's run here, against 16 measured levels of s and p elements on a site (13 in Si or Ge), this method was 0.10 eV off on average, or 10% of the gap (42% at worst), and mostly too high, where guessing mid-gap is 31% off. That passed our mark. It gave no value for 2 more. The tests of the method as it's run here weren't blind: the calculation, and our rules for which values count, were refined after results on those cases had been seen, though nothing was fitted to them."}, "values": {"host_band_gap_eV": 1.71, "stable_charges": [0, -1, -2], "further_charges_may_be_stable": true, "transition_levels": [{"charges": "0/-1", "above_valence_band_eV": null, "below_conduction_band_eV": null}, {"charges": "-1/-2", "above_valence_band_eV": 0.42, "below_conduction_band_eV": 1.29, "doubt": "Its hole may be widely spread, which in so small a cell makes it too deep"}]}}}, "agreement": "The functionals r²SCAN, HSE06 and DD-RSH-CAM agree that this defect can turn negative (an acceptor level), and that it is stable at a charge of 0, −1 and −2. A level counts here however deep it is, and needn't dope the crystal. Further charges may be stable in each. The one level that can be compared is (−1/−2): r²SCAN, HSE06 and DD-RSH-CAM put it 9%, 24% and 25% of the way up their gaps, and differ by 16% of the gap. In r²SCAN it is taken as shallow, with a hydrogen-like model's depth. Levels that aren't settled in HSE06 and DD-RSH-CAM are left out of this comparison, and may differ more. These results aren't independent: the hybrids start from r²SCAN's structures and spins, or from each other's, and try no other charge, and r²SCAN takes HSE06's band edges.", "formation_energy_from_the_elements_in_mid_gap": {"about": "The guest comes from its element at 0 K, and any atom that it replaces returns to its own, so no compound limits their chemical potentials. The Fermi level is in the middle of HSE06's gap, and each method has its own lowest charge there. The elements have r²SCAN's structures and magnetic orders in each method, but for weak moments and moves worth under 0.05 eV, and any change that r²SCAN found in a larger supercell is added in each. Unless it's noted otherwise, the r²SCAN and rev-vdW-DF2 values are VASP's, shifted by our DFT code's difference from it on single points in r²SCAN. The HSE06 value comes from the same code and supercells as its levels, with no dispersion forces. The rev-vdW-DF2 value comes from single points in VASP on r²SCAN's structures and spins, at each charge within 0.5 eV of the lowest in r²SCAN. HSE06's and rev-vdW-DF2's formation energies haven't been checked against measurements.", "r²SCAN": {"program": "VASP, shifted towards our DFT code", "charge": -2, "energy_eV": 1.1}, "HSE06": {"program": "our DFT code", "charge": -2, "energy_eV": 1.29, "by_charge_with_fermi_level_at_valence_band_top_eV": {"−1": 2.43, "−2": 2.78}}, "rev-vdW-DF2": {"program": "VASP, shifted towards our DFT code", "charge": -2, "energy_eV": 0.92}, "agreement": {"on_the_sign": "they agree", "spread_eV": 0.37, "spread_as_percent_of_the_mean_size": 34}}, "explaining_quantities": {"about": "These are for the first supercell, and the charges that came out stable, except those whose energy is only an estimate. Each functional relaxes from the last one's structure, and stops once it's predicted to gain under 8 meV more (16 in r²SCAN, after its first step), so distances may be a few hundredths of an Å off its own minimum, or still the last one's. One k-point can split bonds that should be equal, by as much as 6% for a soft centre in a narrow gap, and so a splitting of that size doesn't show a real distortion. A guest's move off its site may be false too. Orbitals are Kohn–Sham ones at the supercell's one k-point, which misses the band edges, and count from that functional's own valence-band top with no correction for the cell's charge, so they aren't transition levels. The nearest atoms needn't all be bonded.", "host_band_edges_on_r²SCAN's_structure_with_the_mean_potentials_aligned": {"r²SCAN": {"valence_band_top_eV": 0.0, "conduction_band_bottom_eV": 1.06}, "HSE06": {"valence_band_top_eV": -0.17, "conduction_band_bottom_eV": 1.31}}, "host_static_permittivity_in_r²SCAN_principal_values": [13.1, 13.1, 13.1], "r²SCAN": {"moments_and_shares": "within VASP's atomic spheres", "nearest_atoms_of_the_replaced_atom_Å": {"As": [2.45, 2.45, 2.45, 2.45]}, "by_charge": {"-2": {"nearest_atoms_Å": {"As": [2.4, 2.4, 2.4, 2.43]}, "guest_off_its_site_Å": 0.06, "largest_move_of_a_host_atom_Å": 0.09, "the_cell's_moment_μB": 0, "highest_filled_orbital": {"eV": 0.01, "percent_on_the_guest": 1}, "lowest_empty_orbital": {"eV": 1.64, "percent_on_the_guest": 0}}}}, "HSE06": {"moments_and_shares": "Hirshfeld's and Voronoi's, in our DFT code", "nearest_atoms_of_the_replaced_atom_Å": {"As": [2.45, 2.45, 2.45, 2.45]}, "by_charge": {"-1": {"nearest_atoms_Å": {"As": [2.4, 2.4, 2.42, 2.45]}, "guest_off_its_site_Å": 0.08, "largest_move_of_a_host_atom_Å": 0.11, "the_cell's_moment_μB": 1, "moment_on_the_guest_μB": 0.02, "highest_filled_orbital": {"eV": -0.06, "percent_on_the_guest": 3}, "lowest_empty_orbital": {"eV": 0.23, "percent_on_the_guest": 4}}, "-2": {"no_atom_moved_in_this_functional": true, "nearest_atoms_Å": {"As": [2.4, 2.4, 2.4, 2.43]}, "guest_off_its_site_Å": 0.06, "largest_move_of_a_host_atom_Å": 0.09, "the_cell's_moment_μB": 0, "highest_filled_orbital": {"eV": -0.03, "percent_on_the_guest": 3}, "lowest_empty_orbital": {"eV": 2.06, "percent_on_the_guest": 0}}}}, "DD-RSH-CAM": {"moments_and_shares": "Hirshfeld's and Voronoi's, in our DFT code", "nearest_atoms_of_the_replaced_atom_Å": {"As": [2.44, 2.44, 2.44, 2.44]}, "by_charge": {"-1": {"nearest_atoms_Å": {"As": [2.39, 2.39, 2.41, 2.43]}, "guest_off_its_site_Å": 0.08, "largest_move_of_a_host_atom_Å": 0.12, "the_cell's_moment_μB": 1, "moment_on_the_guest_μB": 0.02, "highest_filled_orbital": {"eV": -0.05, "percent_on_the_guest": 3}, "lowest_empty_orbital": {"eV": 0.36, "percent_on_the_guest": 4}}, "-2": {"no_atom_moved_in_this_functional": true, "nearest_atoms_Å": {"As": [2.39, 2.39, 2.39, 2.42]}, "guest_off_its_site_Å": 0.06, "largest_move_of_a_host_atom_Å": 0.09, "the_cell's_moment_μB": 0, "highest_filled_orbital": {"eV": -0.02, "percent_on_the_guest": 3}, "lowest_empty_orbital": {"eV": 2.18, "percent_on_the_guest": 0}}}}}, "structure": {"host": {"relaxed_in": "r²SCAN", "relaxed_by": "our DFT code", "cell": {"a": 11.34}, "sites": [["Ga", "4a", 0, 0, 0], ["Ga", "24g", 0.0002, 0.25, 0.25], ["Al", "4b", 0.5, 0.5, 0.5], ["As", "16e", 0.3751, 0.3751, 0.3751], ["As", "16e", 0.875, 0.875, 0.875]], "starting_structure": "an ordered model of a disordered alloy, made by putting other elements into a structure from the Materials Project or the Crystallography Open Database and relaxing it with the learned potential PET-OMat"}, "defect_in_r²SCAN": {"supercell_vectors_Å": [[0.0, 11.34, 0.0], [-11.34, 0.0, 0.0], [0.0, 0.0, 11.34]], "the_16_nearest_atoms_from_the_guest_by_charge_Å": {"-2": [["As", -1.35, 1.46, 1.35], ["As", -1.35, -1.35, -1.46], ["As", 1.46, -1.35, 1.35], ["As", 1.4, 1.4, -1.4], ["Ga", 0.11, -2.76, 2.76], ["Ga", -2.76, 0.11, 2.77], ["Ga", -2.76, -2.77, -0.11], ["Ga", 0.0, 2.87, 2.77], ["Ga", -2.77, 2.87, 0.0], ["Ga", 2.87, 0.0, 2.77], ["Ga", -2.77, -0.01, -2.87], ["Ga", -0.01, -2.77, -2.87], ["Ga", 2.87, -2.77, 0.0], ["Ga", 0.09, 2.84, -2.84], ["Ga", 2.84, 0.09, -2.84], ["Ga", 2.84, 2.84, -0.09]]}}}, "notes": {"on all the methods": ["Charges from 0 to −2 were calculated, in a supercell of 64 atoms whose images lie 11.3 Å apart. There, at one mean-value k-point, away from Γ, VASP relaxed twelve defect structures with PBEsol, and then, with r²SCAN, the best at each charge that the defect held. A relaxation stops, often at its first step in the second functional, once it is predicted to gain under 4 meV more in the first or 8 meV in the second (16 after its first step), and that gain is counted. One that runs out of steps may have up to 50 meV left. The size correction (after Kumagai and Oba) uses a static permittivity of 13.1. Of the structures in PBEsol, 4 began from random distortions, at a charge of −2. Where PBEsol left other forms near the best there, the lowest few were relaxed in r²SCAN too. That stage found no clearly lower state that is counted.", "Only the nearest neighbours are listed, so longer bonds may be left out.", "Every value leaves out spin–orbit coupling, which in r²SCAN narrows the host's gap by 0.10 eV (10%).", "The host was relaxed with its symmetry kept. On a coarser k-mesh that both codes took, VASP's gap with the supercell's PAW files differs from our DFT code's in HSE06 by −0.015 eV (−1.0%), and in DD-RSH-CAM by −0.066 eV (−3.8%). The conduction-band bottom is set by our DFT code's gap, so depths below it from VASP's cells would change by as much against VASP's own.", "DD-RSH-CAM's share of exact exchange comes from the electronic permittivity in r²SCAN, and wasn't made self-consistent. Fitted to the screening in the random-phase approximation on r²SCAN's bands, its inverse range is 1.20 Å⁻¹.", "The search can still miss a lower structure. In 91 settled defects of a random sample, twelve further random starting structures at each charge that they held lowered the least energy at some Fermi level by over 0.1 eV in 11, in r²SCAN's first supercell. The median of those falls was 0.4 eV (17% of the gap), and the largest 1.9 eV. Counting unstable charges too, 27 of 424 states fell by over 0.1 eV. This record's values include no such further random structures.", "To scale any error here, 0.1 eV is 6.7% of this crystal's gap in HSE06. The tests and other runs of ours that the methods' notes cite mostly used earlier builds of the programs."], "on r²SCAN": ["Aligned by the mean electrostatic potential, HSE06's valence-band top lies 0.17 eV below r²SCAN's, and its conduction-band bottom 0.25 eV above r²SCAN's, whose gap is 1.06 eV with the supercell's settings. Unless it is said below, a deep level stays put while those edges move, so its depth changes by that edge's shift.", "With r²SCAN, VASP also relaxed the states that are stable or nearly so in a larger supercell, of 128 atoms whose images lie 16.0 Å apart, and corrected them likewise. That changed their energies by +0.04 eV at −2. In that cell they and the perfect crystal were last relaxed with four k-points in place of one, which by itself changed their energies by up to 0.01 eV. The results include those changes, while the structures are the first cell's. Any other charge takes the change of the nearest one that was repeated. Counting from the valence-band top, the first cell alone gave (0/−1) shallow, about 0.036 eV from the valence-band top by a hydrogen-like model; (−1/−2) shallow, about 0.14 eV from the valence-band top by a hydrogen-like model.", "The level (0/−1) is shallow: no deeper state of its hole was found by a search that began in PBEsol, and a hydrogen-like model with a calculated band mass of 0.45 free-electron masses binds it by roughly 0.036 eV. The level (−1/−2) is shallow: no deeper state of its hole was found by a search that began in PBEsol, and a hydrogen-like model with a calculated band mass of 0.45 free-electron masses binds it by roughly 0.14 eV.", "At a charge of −2, it has 4 As at 2.40 to 2.43 Å, where Al had 4 As at 2.45 Å.", "These energies put the crystal 2 meV per atom above its competing phases of other formulas, which is within the functional's error, so it is taken as level with them, which narrows the chemical potentials' range or fixes them.", "No run was made at a positive charge, since the search stops where PBEsol shows no level of the defect's own for more holes, so such a state isn't ruled out.", "With the Fermi level less than 0.20 eV below the conduction-band bottom its energy is below zero, so it would form until it had pushed the Fermi level back.", "The chemical potentials rest on energies at 0 K in r²SCAN, by our DFT code, of the elements, the host and any competing phases, each relaxed within its symmetry and searched for lower magnetic states in small cells. Those phases were picked from lists of known and predicted crystals by earlier calculations and learned potentials' estimates, so one may have been missed. Unmeasured cells that seem to be only the host with a little of the guest weren't counted.", "The potentials depend on a compound of which our lists have no measured structure. If it isn't really so stable, the defect would usually cost less."], "on HSE06": ["Our DFT code then relaxed the perfect cell and two of the defect's structures in HSE06, on the same lattice. The perfect cell's atoms hardly moved. The valence-band top and the gap of 1.48 eV are HSE06's by our DFT code for the crystal's own cell, whose atoms were relaxed likewise, but on a k-mesh and with its symmetry kept. That hardly changed the gap.", "A carrier is widely spread in the hybrid. In so small a cell such a hole's exchange with itself and the size correction tend to make its level too deep, and it may really be shallow.", "At each structure's end our DFT code searched for a lower electronic state, with the net spin free. The atoms were held in that search, so it can miss a state that is lower only once they have moved. For the states that count it found none more than 0.03 eV lower.", "With r²SCAN, VASP also relaxed the states that are stable or nearly so in a larger supercell, of 128 atoms whose images lie 16.0 Å apart, and corrected them likewise. That changed their energies by +0.04 eV at −2. In that cell they and the perfect crystal were last relaxed with four k-points in place of one, which by itself changed their energies by up to 0.01 eV. HSE06 wasn't run in that cell, and its energies at those charges are given the same changes. Any other charge takes the change of the nearest one that was repeated.", "As the Fermi level rises through the gap, the defect's charge goes from 0 to −1, then −2. (0/−1) isn't settled: at a charge of 0, a further hole may well be held like the one before it, but this method can't show by how much. (−1/−2) lies 0.35 eV above the valence-band top and 1.13 eV below the conduction-band bottom. It isn't known whether the defect can turn positive.", "Counting from the valence-band top, the study from r²SCAN's energies, in the same gap, has (0/−1) shallow, about 0.036 eV from the valence-band top by a hydrogen-like model; (−1/−2) shallow, about 0.14 eV from the valence-band top by a hydrogen-like model.", "At a charge of −2, it has 4 As at 2.40 to 2.43 Å, where Al had 4 As at 2.45 Å. At a charge of −1, with one unpaired electron, it has 4 As at 2.40 to 2.45 Å, where Al had 4 As at 2.45 Å.", "The defect's own relaxation in HSE06 gained 0.02 eV at −1 and 0.00 eV at −2. At a charge of −1 a carrier has a wide orbital, which in so small a cell gains up to 0.09 eV too much by exchange with itself, so it may be bound that much less.", "The following capture's numbers are only for information, and aren't settled, since a carrier has a wide orbital, which so small a cell confines. At a charge of −1 the defect can capture an electron from the conduction-band bottom, which frees 1.13 eV. The atoms then move, by 1.0 amu^½ Å in mass-weighted distance, and give 0.05 eV to phonons, so the emission peaks at 1.08 eV. They relax too little within the cell for the phonons' energy to be told from noise, but by a classical estimate the band is 0.12 eV wide at half its height at 300 K. As it came, that energy is 31 meV, for a Huang–Rhys factor of 1.7, which is only for information. The two states' parabolas cross 5.5 eV up, which is the classical barrier to capture without light. Any error in HSE06's gap passes into these energies."], "on DD-RSH-CAM": ["Our DFT code then relaxed the perfect cell and two of the defect's structures in DD-RSH-CAM, on the same lattice. The perfect cell's atoms moved by up to 0.01 Å, which gained 0.00 eV, and the defect's structures were given the same moves beforehand. The valence-band top and the gap of 1.71 eV are DD-RSH-CAM's by our DFT code for the crystal's own cell, whose atoms were relaxed likewise, but on a k-mesh and with its symmetry kept. That hardly changed the gap. DD-RSH-CAM's share of exact exchange falls from 100% at short range to 9% at long range, which is the inverse of the crystal's electronic permittivity, and is half way between at 0.4 Å.", "A carrier is widely spread in the hybrid. In so small a cell such a hole's exchange with itself and the size correction tend to make its level too deep, and it may really be shallow.", "At each structure's end our DFT code searched for a lower electronic state, with the net spin free. The atoms were held in that search, so it can miss a state that is lower only once they have moved. For the states that count it found none more than 0.03 eV lower.", "With r²SCAN, VASP also relaxed the states that are stable or nearly so in a larger supercell, of 128 atoms whose images lie 16.0 Å apart, and corrected them likewise. That changed their energies by +0.04 eV at −2. In that cell they and the perfect crystal were last relaxed with four k-points in place of one, which by itself changed their energies by up to 0.01 eV. DD-RSH-CAM wasn't run in that cell, and its energies at those charges are given the same changes. Any other charge takes the change of the nearest one that was repeated.", "As the Fermi level rises through the gap, the defect's charge goes from 0 to −1, then −2. (0/−1) isn't settled: at a charge of 0, a further hole may well be held like the one before it, but this method can't show by how much. (−1/−2) lies 0.42 eV above the valence-band top and 1.29 eV below the conduction-band bottom. It isn't known whether the defect can turn positive.", "Counting from the valence-band top, the study from r²SCAN's energies, in HSE06's gap of 1.5 eV, has (0/−1) shallow, about 0.036 eV from the valence-band top by a hydrogen-like model; (−1/−2) shallow, about 0.14 eV from the valence-band top by a hydrogen-like model.", "At a charge of −2, it has 4 As at 2.39 to 2.42 Å, where Al had 4 As at 2.44 Å. At a charge of −1, with one unpaired electron, it has 4 As at 2.39 to 2.43 Å, where Al had 4 As at 2.44 Å.", "The defect's own relaxation in DD-RSH-CAM gained 0.01 eV at −1 and 0.00 eV at −2. At a charge of −1 a carrier has a wide orbital, which in so small a cell gains up to 0.15 eV too much by exchange with itself, so it may be bound that much less.", "The following capture's numbers are only for information, and aren't settled, since a carrier has a wide orbital, which so small a cell confines. At a charge of −1 the defect can capture an electron from the conduction-band bottom, which frees 1.29 eV. The atoms then move, by 1.0 amu^½ Å in mass-weighted distance, and give 0.05 eV to phonons, so the emission peaks at 1.24 eV. They relax too little within the cell for the phonons' energy to be told from noise, but by a classical estimate the band is 0.12 eV wide at half its height at 300 K. As it came, that energy is 31 meV, for a Huang–Rhys factor of 1.7, which is only for information. The two states' parabolas cross 7.3 eV up, which is the classical barrier to capture without light. Any error in DD-RSH-CAM's gap passes into these energies."]}, "run_times": ["HSE06 single point, with a search for lower states, in our DFT code, 2 runs (64 atoms): 121 to 669 s each on 8 vCPUs (Intel Xeon).", "HSE06 relaxation, with a search for lower states, in our DFT code, 3 runs (64 atoms): 218 to 678 s each on 8 vCPUs (Intel Xeon).", "HSE06 band edges of the host in our DFT code, 2 runs (16 atoms): 17 to 40 s each on 16 vCPUs (AMD EPYC, Intel Xeon).", "HSE06 relaxation of the host's own cell in our DFT code (16 atoms): 37 s on 16 vCPUs (Intel Xeon).", "DD-RSH-CAM single point, with a search for lower states, in our DFT code, 2 runs (64 atoms): 393 to 430 s each on 8 vCPUs (Intel Xeon).", "DD-RSH-CAM relaxation, with a search for lower states, in our DFT code, 3 runs (64 atoms): 230 to 1,685 s each on 8 vCPUs (AMD EPYC, Intel Xeon).", "DD-RSH-CAM band edges of the host in our DFT code (16 atoms): 20 s on 16 vCPUs (AMD EPYC).", "DD-RSH-CAM relaxation of the host's own cell in our DFT code (16 atoms): 61 s on 8 vCPUs (AMD EPYC).", "DD-RSH-CAM band edges of the host in our DFT code (16 atoms): 48 s on 8 vCPUs (AMD EPYC).", "HSE06 single point of a reference in our DFT code, 2 runs (1 atoms): 7 to 11 s each on 8 vCPUs (AMD EPYC).", "r²SCAN single point, with a search for lower states, in our DFT code, 2 runs (64 atoms): 123 to 154 s each on 8 vCPUs (Intel Xeon).", "r²SCAN single point of a reference in our DFT code, 2 runs (1 atoms): 2 to 3 s each on 8 vCPUs (AMD EPYC)."]}